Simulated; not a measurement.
{"formula": "Ba2Ag5In3", "space_group": "Ibam", "property": "electric field gradients and quadrupole couplings", "method": {"name": "r²SCAN", "program": "dft", "known_error": "In our tests on 74 crystals, 83 quadrupole couplings of various elements lay typically 10% from the measured ones, and within 25% four times in five, though small ones can be far off."}, "notes": ["The gradients are for atoms at rest. Vzz is the tensor's principal value of largest size. A coupling is the size of eQVzz/h, for the isotope's tabulated quadrupole moment Q (Stone, IAEA, INDC(NDS)-0833, 2021). A site's number counts its element's sites in the structure's order.", "Spin–orbit coupling is left out, which can move the gradients at and beside In. In our tests it moved some heavy elements' by next to nothing, and Bi's in Bi₂Se₃ by over half."], "caution": "Some of these results are doubtful; see the notes after them.", "structure": {"cell": {"a": 11.395, "b": 13.644, "c": 6.783}, "sites": [["Ba", "8j", 0.2307, 0.1285, 0], ["Ag", "4a", 0, 0, 0.25], ["Ag", "8g", 0, 0.2862, 0.25], ["Ag", "8j", 0.1569, 0.3906, 0], ["In", "4b", 0.5, 0, 0.25], ["In", "8j", 0.0996, 0.8574, 0]], "relaxed_in": "r²SCAN", "starting_structure": "a calculated one from the Alexandria database"}, "values": {"sites": {"Ba": {"Vzz_1e21_V_per_m2": 2.7, "asymmetry": 0.03, "isotope": "137Ba", "quadrupole_coupling_size_MHz": 15.4, "highest_NQR_line_MHz": 7.72}, "Ag1": {"Vzz_1e21_V_per_m2": 9.87, "asymmetry": 0.0}, "Ag2": {"Vzz_1e21_V_per_m2": 4.5, "asymmetry": 0.75}, "Ag3": {"Vzz_1e21_V_per_m2": 7.86, "asymmetry": 0.54}, "In1": {"Vzz_1e21_V_per_m2": 10.2, "asymmetry": 0.29, "Vzz_axis": "along c", "isotope": "115In", "quadrupole_coupling_size_MHz": 191, "highest_NQR_line_MHz": 31.6}, "In2": {"Vzz_1e21_V_per_m2": 4.77, "asymmetry": 0.31, "Vzz_axis": "along c", "isotope": "115In", "quadrupole_coupling_size_MHz": 89.1, "highest_NQR_line_MHz": 14.7}}}, "ground_state": {"method": "r²SCAN", "program": "dft", "energy_above_hull_meV_per_atom": 39, "magnetic_order": "none"}, "notes_on_the_results": {"notes": ["By Löwdin's projections, In1's p orbital along the axis of Vzz holds 0.66 electrons, and the two across it 0.90 each on average; In2's p orbital along the axis of Vzz holds 0.76 electrons, and the two across it 0.85 each on average. These counts move charge from anions to cations, so they compare only between sites with like neighbours, and to about 0.03 electron. In our tests such counts followed large changes of a gradient, but not always those of about 10%.", "At Ba, Ag1, Ag2 and Ag3, a coarser mesh of k-points may change the gradient by up to a quarter, or by 0.04 × 10²¹ V/m² where it is small."]}, "run_times": {"this_property": ["r²SCAN single point with electric field gradients, 2 runs (20 atoms): 25 s (192 k-points) and 41 s (360 k-points) on 16 vCPUs.", "r²SCAN single point (20 atoms, 192 k-points): 16 s on 16 vCPUs (AMD EPYC).", "Together these used 22 vCPU-minutes."]}}